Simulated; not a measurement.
{"formula": "Ba3Sr2Mg2", "space_group": "R-3m", "property": "relaxed structure and formation energy", "method": {"name": "r²SCAN", "program": "dft", "known_error": "On alloys and other crystals with few anions or none in our tests, it missed measured formation enthalpies by 0.05 eV per atom and volumes by 1.5% on average. Its competing phases and elements may have used any of our builds. Put on one zero, their energies agreed within 0.13 meV per atom in nine of ten, but about one magnetic run in fifty ended in another state."}, "notes": ["A learned potential took the relaxation's first steps, and DFT finished it. No distortion of lower symmetry was looked for, except any that an order of spins or orbitals brings, so the crystal may be unstable against one.", "The hull is built from a list of measured and predicted phases of these elements, in the same method. Most of those were relaxed by a learned potential and then loosely by DFT, which in a few left the potential's cell as it was.", "The states at the Fermi level are averaged over about 0.1 eV.", "A label such as Ba1 counts that element's sites, in the structure's order.", "The formation energy is relative to bcc Ba, fcc Sr (ferromagnetic in r²SCAN, unlike the real metal; the moments lower that metal by about 8 meV per Sr atom) and hcp Mg.", "Our list of phases has no other structure of this formula, so none was compared."], "caution": "Some of these results are doubtful; see the notes after them.", "values": {"formation_energy_eV_per_atom": 0.011, "energy_above_hull_meV_per_atom": 70, "cohesive_energy_eV_per_atom": 1.86, "band_gap_eV": 0.0, "states_at_fermi_level_per_eV_per_atom": 1.08, "unenhanced_sommerfeld_coefficient_mJ_per_K2_per_mol_of_atoms": 2.54, "density_g_per_cm3": 3.18, "volume_Å3_per_atom": 47.45, "magnetic_order": "antiferromagnetic", "kind_of_order_is_decided_in_this_method": true, "net_moment_μB_per_formula_unit": 0.0, "dimensions_of_bonding": 3, "is_polar": false, "nearest_neighbours_Å": {"Ba–Mg": 3.62, "Sr–Mg": 3.73}, "neighbours": {"Ba1": "6 Mg at 4.03 Å, 2 Ba at 4.16 Å and 6 Sr at 4.29 Å", "Ba2": "1 Mg at 3.62 Å, 4 Ba (3 at 3.84 and 1 at 4.16 Å) and 3 Sr at 4.18 Å", "Sr": "4 Mg (3 at 3.73 and 1 at 3.82 Å) and 6 Ba (3 at 4.18 and 3 at 4.29 Å)", "Mg": "4 Ba (1 at 3.62 and 3 at 4.03 Å) and 4 Sr (3 at 3.73 and 1 at 3.82 Å)"}, "lowest_mixture_of_other_formulas": [{"formula": "Ba13Sr2", "space_group": "P-1", "share_of_atoms": 0.489, "formation_energy_eV_per_atom": -0.022, "structure_is_from": "Alexandria"}, {"formula": "SrMg2", "space_group": "P6_3/mmc", "share_of_atoms": 0.429, "formation_energy_eV_per_atom": -0.111, "structure_is_from": "the Materials Project"}, {"formula": "BaSr17", "space_group": "C2/m", "share_of_atoms": 0.082, "formation_energy_eV_per_atom": -0.006, "structure_is_by_analogy": true}], "energy_above_that_mixture_meV_per_atom": 70}, "structure": {"cell": {"a": 6.386, "c": 28.219}, "sites": [["Ba", "3a", 0, 0, 0], ["Ba", "6c", 0, 0, 0.1474], ["Sr", "6c", 0, 0, 0.4111], ["Mg", "6c", 0, 0, 0.2756]], "relaxed_in": "r²SCAN", "before_relaxation": {"source": "a calculated one from the Alexandria database", "space_group": "R-3m", "cell": {"a": 6.391, "c": 27.889}, "sites": [["Ba", "3a", 0, 0, 0], ["Ba", "6c", 0, 0, 0.1479], ["Sr", "6c", 0, 0, 0.4128], ["Mg", "6c", 0, 0, 0.2766]]}}, "notes_on_the_results": {"notes": ["Only some starts reach its moments, and DFT often gives such a metal moments that the real one lacks, so this one's may not be real.", "In its magnetic order, a distortion strains the crystal by up to 0.8% and shifts atoms by up to 0.02 Å, which is averaged out in the structure that is given."]}, "run_times": {"relaxation_and_ground_state": ["The learned potential PET-MAD, first guess at the structure, which DFT may not use (7 atoms): 9 s on 4 vCPUs (Intel Xeon).", "r²SCAN single point, 7 runs (7 atoms): from 7 s (108 k-points, light settings) to 30 s (128 k-points, spin-polarised, light settings) on 4 vCPUs (AMD EPYC), summing to 2.5 min.", "r²SCAN single point, 5 runs (14 atoms, 64 k-points, spin-polarised, light settings): 10 to 33 s each on 16 vCPUs (AMD EPYC), summing to 1.7 min.", "r²SCAN relaxation, 6 runs: from 11 s (7 atoms, 196 k-points, 5 steps) to 2.1 min (14 atoms, 196 k-points, spin-polarised, 6 steps) on 16 vCPUs (AMD EPYC), summing to 4.8 min.", "r²SCAN single point with band energies (14 atoms, 196 k-points, bands at 112 k-points, spin-polarised): 1.9 min on 16 vCPUs (AMD EPYC).", "Together these used 2.4 vCPU-hours."]}}